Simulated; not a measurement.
{"formula": "MnNiAs", "space_group": "Pnma", "property": "electric field gradients and quadrupole couplings", "method": {"name": "r²SCAN", "program": "our DFT code", "known_error": "In our tests on 74 crystals, none a known magnet or with a U, 83 quadrupole couplings lay typically 10% from the measured ones, but small ones can be far off, and in four salts with nearly degenerate d orbitals Fe's Mössbauer splittings were mostly 1.6 to 3 times too large."}, "notes": ["The gradients are for atoms at rest. Vzz is the tensor's principal value of largest size. A coupling is the size of eQVzz/h, for the isotope's tabulated quadrupole moment Q (Stone, IAEA, INDC(NDS)-0833, 2021).", "The gradient at Ni is less sure than the known error says. In our repeats of gradients over 0.3 × 10²¹ V/m² that passed our other checks, our DFT code's and VASP's sizes differed by over a quarter at 17 of 48 sites of Ni and 12 of 44 of Ir, against 4% of all others.", "The gradients are those of the magnetic state, whose order, uneven filling of the orbitals or slight distortion can give a site a gradient or an asymmetry that the structure's symmetry forbids. Where it makes a site's atoms differ, the largest is given. An NQR line leaves out the hyperfine field of that order, which would split it.", "The remaining notes are on the crystal's structure and ground state.", "A real form can lie above another if it is made at high pressure or temperature. DFT can also misrank two forms, as r²SCAN puts rutile above anatase, and hcp Co above bcc.", "r²SCAN can give a metal moments that are too large, or that the real one lacks, and can choose the wrong order.", "r²SCAN's large moments on Mn made several metals' volumes over 5% too large in our tests."], "caution": "Some of these results are doubtful; see the notes after them.", "values": {"sites": {"Mn": {"Vzz_1e21_V_per_m2": -1.74, "asymmetry": 0.34, "isotope": "55Mn", "quadrupole_coupling_size_MHz": 13.9, "highest_NQR_line_MHz": 4.07}, "Ni": {"Vzz_1e21_V_per_m2": 1.36, "asymmetry": 0.08, "isotope": "61Ni", "quadrupole_coupling_size_MHz": 5.35, "highest_NQR_line_MHz": 2.68}, "As": {"Vzz_1e21_V_per_m2": 2.86, "asymmetry": 0.2, "Vzz_axis": "at 88° to its shortest bond (to Ni)", "isotope": "75As", "quadrupole_coupling_size_MHz": 21.5, "highest_NQR_line_MHz": 10.8}}}, "structure": {"cell": {"a": 6.268, "b": 3.813, "c": 6.957}, "sites": [["Mn", "4c", 0.0217, 0.25, 0.1817], ["Ni", "4c", 0.1378, 0.25, 0.5563], ["As", "4c", 0.261, 0.25, 0.8763]], "relaxed_in": "r²SCAN", "starting_structure": "a calculated one from the Materials Project"}, "ground_state": {"method": "r²SCAN", "program": "our DFT code", "energy_above_hull_meV_per_atom": 17, "magnetic_order": "ferromagnetic"}, "notes_on_the_results": {"notes": ["By Löwdin's projections, As's p orbital along the axis of Vzz holds 1.37 electrons, and the two across it 1.39 each on average. These counts move charge from anions to cations, so they compare only between sites with like neighbours, and to about 0.03 electron. In our tests an imbalance of under 0.2 electron followed the gradient poorly.", "At Mn and Ni, a coarser mesh of k-points may change the gradient by up to a quarter, or by 0.04 × 10²¹ V/m² where it is small.", "The remaining notes are on the crystal's structure and ground state.", "The crystal lies 17 meV per atom above another structure of this formula, one built by analogy with a form of MnNiSb, in space group F-43m."]}, "run_times": {"this_property": ["Our DFT code, r²SCAN single point with electric field gradients, 2 runs (12 atoms, spin-polarised): 37 s (540 k-points) and 88 s (1,176 k-points) on 16 vCPUs.", "Our DFT code, r²SCAN single point (12 atoms, 512 k-points, spin-polarised): 46 s on 16 vCPUs (AMD EPYC).", "Together these used 46 vCPU-minutes."]}}